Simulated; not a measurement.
{"title": "On SrF₂(111), one Sr atom takes 1 HCOO in exchange for the surface's halide", "sort": "ligand exchange", "process": "A model of a step in thermal atomic layer etching. Materials and reagents are varied systematically, so this pair needn't be a known or workable etch.", "surface": "SrF₂(111). The reacting atom is one of the top Sr atoms, chosen for its low coordination. It starts with 7 F as neighbours, of which no F is terminal.", "notation": "Each energy is that of its equation's right side less the left, so it's negative where energy is released. What isn't in square brackets is a gas.", "series": [{"series": "On fluorides and fluorinated surfaces, a metal atom takes 1 HCOO in exchange for the surface's halide", "what_changes": "the surface", "here": "SrF₂(111)"}, {"series": "On the (111) face of a fluorite difluoride, a metal atom takes 1 HCOO in exchange for the surface's halide", "what_changes": "the compound", "here": "SrF₂"}, {"series": "On SrF₂(111), one Sr atom takes 1 of an anionic ligand in exchange for the surface's halide", "what_changes": "the ligand", "here": "HCOO"}, {"series": "On SrF₂(111), one Sr atom takes one HCOO after another", "what_changes": "their number", "here": 1}], "method": {"slab": "The slab was cut from the crystal, at r²SCAN+rVV10's lattice, as a stoichiometric and nonpolar one whose ending the learned potential PET-MAD chose. Both its sides were relaxed in r²SCAN+rVV10 before its lowest atoms were held. For this record DFT relaxed all but the 18 held atoms of the slab's 81 (Sr₂₇F₅₄), in a periodic cell of 12.23 by 12.23 Å at 60° (1.29 nm²) that is 27.5 Å high.", "dft": "Plane-wave PAW DFT in our DFT code, with a cutoff of 570 eV (around which the plane waves fade out), the Γ point alone, Gaussian smearing of 0.02 eV and a dipole correction. Each gas is one molecule in a box, at the same cutoff. Structures were converged on r²SCAN+rVV10's own forces, to 0.03 eV/Å unless a doubt says otherwise, by our optimiser, in which a learned potential only chooses the next point. Each energy is then a single point with a search for lower electronic states, magnetic ones included. The values in HSE06-D3(BJ), rev-vdW-DF2, RPBE and ωB97M-V are such single points on r²SCAN+rVV10's structures, and not those methods' own minima or saddles. RPBE has no dispersion term, so can put a state that dispersion binds, as it does a large adsorbed molecule, far too high.", "search": "Each changed surface was searched with the potential PET-MAD-S 1.6, learned from r²SCAN without spin, with D3(BJ) added, in 144 to 480 relaxations from random starts, short hot dynamics, ligands placed anew and hops of anions. Only forms in which every ligand is whole and bonded to the reacting atom, and no other metal atom has moved by over 1.6 Å, were counted. Those counts include a deeper search, from new starts and with more moves of anions, for the surface without its Sr atom and 2 F. The vacancy was also searched without the limit on moves, which gained 0.1 eV at most. Molecules' shapes and spins were searched with the learned potential OrbMol-v2. DFT relaxed the lowest one or few of each, and its own lowest is given. A lower form may exist.", "crystal": "The bulk crystal is SrF₂ in the space group Fm-3m, relaxed in r²SCAN+rVV10, with a 6×6×6 mesh of k-points."}, "known_errors": ["This sort missed our check against the temperatures at which chlorosilanes and TiCl₄ begin to etch fluoride powders, which tests only an order. Over 17 cases, the energy of an atom's whole removal from one flat face in r²SCAN+rVV10 put 28 of 38 like pairs (74%) in the measured order, where the mark was 75% and chance gives 50%. Those cases rest on seven slabs, and no other ligand or sort of surface was tested.", "A search with twice the effort and another seed led DFT to a form of one of the changed surfaces over 0.1 eV lower in 11 of 46 repeated cases (by up to 1.33 eV). Those repeats were made without any deeper search. On halides, slabs with 1.5 to 2.1 times the atoms changed 12 cases' energies by 0.076 eV on average (2.1% of their mean size), and by at most 0.22. VASP, on the same structures and where it found the same total moments, changed 26 cases' energies by 0.035 eV on average (1.3% of their mean size), and by at most 0.18. A finer k-mesh changed 24 cases' energies by 0.007 eV on average (0.2% of their mean size), and by at most 0.08.", "With two or more ligands on the atom, one search alone can miss a far lower form. ", "Molecules and crystals passed our check of the changes between like cases, against measured or tabulated enthalpies, which include the vibrations that these energies lack. r²SCAN+rVV10's mean errors, with their shares of the enthalpies' mean size, were 0.17 eV (5%) for 19 sublimations of halides, 0.10 eV (9%) for 13 gaseous dimers and adducts, 0.31 eV (33%) for 9 gas reactions that each exchange two to four F for Cl (half of it from InF₃ alone) and 0.33 eV (35%) for 4 reactions that form gaseous acetylacetonates. In the first two groups its values mostly lie above the enthalpies. On r²SCAN+rVV10's structures the four shares were 4, 8, 50 and 52% in HSE06-D3(BJ); 11, 10, 39 and 46% in rev-vdW-DF2; 43, 42, 41 and 53% in RPBE; 4, 5, 35 and 24% in ωB97M-V.", "Energies are electronic ones, extrapolated to no smearing, with no zero-point, thermal or entropy terms and no spin–orbit coupling. They hold for this slab and coverage, and the slab's size wasn't varied for this case.", "These are differences between minima. No barrier was calculated, nor any decomposition of the ligands, and each gas is the one written molecule, though some would condense or form larger ones."], "values": [{"quantity": "energy to take up the last ligand from its acid", "definition": "[the starting surface] + HCOOH → [the surface with 1 HCOO on its Sr atom and 1 F fewer] + HF", "eV": {"r²SCAN+rVV10": 0.18, "HSE06-D3(BJ)": 0.1, "rev-vdW-DF2": 0.22, "RPBE": 0.43, "ωB97M-V": 0.16}, "agreement": "The 4 methods with dispersion agree on the sign, and span 0.12 eV, or 67% of r²SCAN+rVV10's value. RPBE, without dispersion, has the same sign as r²SCAN+rVV10."}, {"quantity": "energy for the atom to leave with its ligands", "definition": "[the surface with 1 HCOO on its Sr atom and 1 F fewer] → [the surface without its Sr atom and 2 F] + SrF(HCOO)", "eV": {"r²SCAN+rVV10": 6.19, "HSE06-D3(BJ)": 6.12, "rev-vdW-DF2": 5.65, "RPBE": 4.34, "ωB97M-V": 6.27}, "agreement": "The 4 methods with dispersion agree on the sign, and span 0.62 eV, or 10% of r²SCAN+rVV10's value. RPBE, without dispersion, has the same sign as r²SCAN+rVV10."}, {"quantity": "energy for the atom to leave as its plain halide", "definition": "[the starting surface] → [the surface without its Sr atom and 2 F] + SrF₂", "eV": {"r²SCAN+rVV10": 6.8, "HSE06-D3(BJ)": 6.65, "rev-vdW-DF2": 6.22, "RPBE": 5.05, "ωB97M-V": 6.88}, "agreement": "The 4 methods with dispersion agree on the sign, and span 0.66 eV, or 10% of r²SCAN+rVV10's value. RPBE, without dispersion, has the same sign as r²SCAN+rVV10."}, {"quantity": "energy of the whole removal from this site", "definition": "[the starting surface] + HCOOH → [the surface without its Sr atom and 2 F] + SrF(HCOO) + HF", "eV": {"r²SCAN+rVV10": 6.38, "HSE06-D3(BJ)": 6.22, "rev-vdW-DF2": 5.87, "RPBE": 4.77, "ωB97M-V": 6.43}, "agreement": "The 4 methods with dispersion agree on the sign, and span 0.56 eV, or 9% of r²SCAN+rVV10's value. RPBE, without dispersion, has the same sign as r²SCAN+rVV10."}, {"quantity": "energy of the whole removal from the bulk crystal", "definition": "[one Sr atom's share of the bulk crystal] + HCOOH → SrF(HCOO) + HF", "eV": {"r²SCAN+rVV10": 4.22, "HSE06-D3(BJ)": 4.15, "rev-vdW-DF2": 3.85, "RPBE": 3.01, "ωB97M-V": 4.19}, "agreement": "The 4 methods with dispersion agree on the sign, and span 0.37 eV, or 9% of r²SCAN+rVV10's value. RPBE, without dispersion, has the same sign as r²SCAN+rVV10."}], "states": {"about": "All of these are r²SCAN+rVV10's, unless a key names another method. An atom's number is its place in the cell, and a bonded neighbour is any atom within about 1.3 times the sum of the covalent radii. A slab's gap and edges are those of the whole thin slab at its k-points, surface states and underside included, so they aren't the material's own. Where a molecule has no bound empty level, its LUMO is a state of its box. The dipole is the whole cell's, and is positive where its positive end is on top. Numbers differ from state to state. Positions are those of the reacting atom, its ligands and their bonded neighbours, or of the atoms around a vacancy, with the vacuum along +z.", "each": [{"state": "the starting surface", "formula": "Sr₂₇F₅₄", "bonded_neighbours_Å": {"Sr21": "F45 2.47, F70 2.49, F71 2.49, F65 2.49, F43 2.50, F63 2.50, F44 2.50"}, "bonds_that_tie_it_to_the_surface_Å": {"Sr21": [2.47, 2.49, 2.49, 2.49, 2.5, 2.5, 2.5]}, "bader_charges_e": {"Sr21": 1.72}, "gap_eV": {"r²SCAN+rVV10": 7.2, "HSE06-D3(BJ)": 8.32}, "band_edges_from_the_vacuum_eV": {"r²SCAN+rVV10": {"highest_filled": -8.15, "lowest_empty": -0.95}, "HSE06-D3(BJ)": {"highest_filled": -9.22, "lowest_empty": -0.9}}, "dipole_e_Å": 0.0, "positions_Å": "Sr21 10.19 3.53 13.45; F43 10.19 1.17 12.61; F44 12.23 4.70 12.61; F45 10.19 3.53 10.98; F63 8.15 4.70 12.61; F65 12.23 2.35 14.26; F70 10.19 5.88 14.25; F71 8.15 2.35 14.26"}, {"state": "the surface with 1 HCOO on its Sr atom and 1 F fewer", "formula": "Sr₂₇CHO₂F₅₃", "other_starts_relaxed_by_dft_lie_higher_by_eV": [0.0, 0.0, 0.0], "bonded_neighbours_Å": {"Sr21": "F69 2.46, F70 2.46, F63 2.46, F44 2.51, F43 2.51, F45 2.54, O83 2.56, O81 3.03, C82 3.13"}, "bonds_that_tie_it_to_the_surface_Å": {"Sr21": [2.46, 2.46, 2.46, 2.51, 2.51, 2.54]}, "ligands'_bonds_to_metal_atoms_Å": ["HCOO: O81–Sr21 3.03, O81–Sr25 2.60, O81–Sr27 2.60, O83–Sr21 2.56"], "rise_from_its_starting_place_Å": 0.06, "bader_charges_e": {"Sr21": 1.71, "O81": -1.35, "O83": -1.27, "sum over the ligands": -0.86}, "gap_eV": {"r²SCAN+rVV10": 5.75, "HSE06-D3(BJ)": 6.73}, "band_edges_from_the_vacuum_eV": {"r²SCAN+rVV10": {"highest_filled": -6.89, "lowest_empty": -1.14}, "HSE06-D3(BJ)": {"highest_filled": -7.82, "lowest_empty": -1.09}}, "dipole_e_Å": -0.17, "positions_Å": "Sr21 10.10 3.58 13.51; Sr25 14.33 3.54 13.43; Sr27 12.25 -0.06 13.43; F43 10.26 1.22 12.67; F44 12.22 4.62 12.67; F45 10.17 3.54 10.98; F63 8.12 4.72 12.60; F69 10.17 5.94 14.20; F70 8.09 2.34 14.20; O81 12.50 2.19 14.71; C82 11.93 2.52 15.82; O83 10.87 3.14 15.91; H84 12.46 2.20 16.74"}, {"state": "HCOOH", "formula": "CH₂O₂", "bonded_neighbours_Å": {"H1": "O2 0.97"}, "bader_charges_e": {"H1": 0.59, "O4": -1.21}}, {"state": "HF", "formula": "HF", "bonded_neighbours_Å": {"H1": "F2 0.92"}, "bader_charges_e": {"H1": 0.72, "F2": -0.72}}, {"state": "the surface without its Sr atom and 2 F", "formula": "Sr₂₆F₅₂", "other_starts_relaxed_by_dft_lie_higher_by_eV": [0.28, 0.48], "bonded_neighbours_Å": {"F62": "Sr20 2.35, Sr19 2.44, Sr18 2.46", "F42": "Sr26 2.36, Sr23 2.44, Sr8 2.46", "F43": "Sr21 2.41, Sr24 2.41, Sr9 2.51", "F44": "Sr9 2.38, Sr18 2.38, Sr8 2.38", "F68": "Sr19 2.34, Sr23 2.34", "Sr20": "F62 2.35, F50 2.39, F51 2.41, F69 2.43, F52 2.46, F65 2.49", "Sr26": "F42 2.36, F50 2.38, F53 2.41, F63 2.43, F56 2.46, F65 2.48", "Sr24": "F58 2.36, F61 2.40, F43 2.41, F67 2.44, F56 2.46, F64 2.47"}, "gap_eV": {"r²SCAN+rVV10": 5.98, "HSE06-D3(BJ)": 7.01}, "dipole_e_Å": 0.24, "positions_Å": "Sr20 8.00 7.05 13.36; Sr24 8.29 14.25 13.37; Sr26 6.03 10.44 13.36; F42 4.12 11.61 12.62; F43 6.28 15.40 12.67; F44 10.20 3.54 10.73; F62 8.04 4.81 12.62; F68 7.66 2.07 14.63"}, {"state": "SrF(HCOO)", "formula": "SrCHO₂F", "bonded_neighbours_Å": {"Sr1": "F2 2.10, O3 2.44, O5 2.44, C4 2.76"}, "bader_charges_e": {"Sr1": 1.69, "F2": -0.83, "O3": -1.29, "O5": -1.29}, "homo_lumo_gap_eV": {"r²SCAN+rVV10": 5.48, "HSE06-D3(BJ)": 6.04}, "positions_Å": "Sr1 9.27 7.64 8.08; F2 9.55 6.21 6.56; O3 7.95 9.69 8.04; C4 7.18 9.23 8.92; O5 7.30 8.08 9.44; H6 6.35 9.87 9.27"}, {"state": "SrF₂", "formula": "SrF₂", "bonded_neighbours_Å": {"Sr1": "F3 2.11, F2 2.11"}, "bader_charges_e": {"Sr1": 1.68, "F3": -0.84}}]}, "run_times": ["r²SCAN+rVV10 relaxation in our DFT code, with the learned potential PET-MAD choosing the steps, 11 runs (78 to 84 atoms): 25 to 251 s each on 16 vCPUs (AMD EPYC, Intel Xeon).", "r²SCAN+rVV10 single point in our DFT code, with a search for lower electronic states, 11 runs (78 to 84 atoms): 33 to 101 s each on 16 vCPUs (AMD EPYC, AMD EPYC 9755, Intel Xeon).", "search for low forms with the learned potential PET-MAD and D3(BJ), 5 runs (78 to 84 atoms): 1,191 to 2,594 s each on 16 vCPUs (AMD EPYC, Intel Xeon).", "search for low forms with the learned potential PET-MAD and D3(BJ) (81 atoms): 1,567 s on 32 vCPUs (AMD EPYC).", "rev-vdW-DF2 single point in our DFT code, with a search for lower electronic states, 4 runs (78 to 84 atoms): 29 to 90 s each on 16 vCPUs (AMD EPYC, Intel Xeon Platinum 8488C).", "RPBE single point in our DFT code, with a search for lower electronic states, 4 runs (78 to 84 atoms): 20 to 53 s each on 16 vCPUs (AMD EPYC, AMD EPYC 9755).", "HSE06-D3(BJ) single point in our DFT code, with a search for lower electronic states, 3 runs (78 to 81 atoms): 13 to 14 s each on one H200.", "ωB97M-V single point in our DFT code, with a search for lower electronic states, 2 runs (78 to 81 atoms): 20 to 23 s each on one H200.", "HSE06-D3(BJ) single point in our DFT code, with a search for lower electronic states (84 atoms): 14 s on one H100.", "ωB97M-V single point in our DFT code, with a search for lower electronic states, 2 runs (78 to 84 atoms): 22 to 35 s each on one H100.", "search for a molecule's low forms with the learned potential OrbMol-v2, 4 runs (2 to 6 atoms): 8 to 16 s each on 8 vCPUs (AMD EPYC, Intel Xeon).", "r²SCAN+rVV10 relaxation of a molecule in our DFT code, with the learned potential OrbMol-v2 choosing the steps, 4 runs (2 to 6 atoms): 12 to 54 s each on 16 vCPUs (AMD EPYC, Intel Xeon).", "r²SCAN+rVV10 single point of a molecule in our DFT code, with a search for lower electronic states, 4 runs (2 to 6 atoms): 29 to 70 s each on 8 vCPUs (AMD EPYC, AMD EPYC 9755).", "rev-vdW-DF2 single point of a molecule in our DFT code, with a search for lower electronic states, 4 runs (2 to 6 atoms): 18 to 45 s each on 8 vCPUs (AMD EPYC, AMD EPYC 9755).", "RPBE single point of a molecule in our DFT code, with a search for lower electronic states, 4 runs (2 to 6 atoms): 9 to 24 s each on 8 vCPUs (AMD EPYC, AMD EPYC 9755).", "HSE06-D3(BJ) single point of a molecule in our DFT code, with a search for lower electronic states, 3 runs (2 to 5 atoms): 19 to 28 s each on 8 vCPUs (AMD EPYC).", "ωB97M-V single point of a molecule in our DFT code, with a search for lower electronic states, 3 runs (2 to 5 atoms): 66 to 75 s each on 8 vCPUs (AMD EPYC).", "HSE06-D3(BJ) single point of a molecule in our DFT code, with a search for lower electronic states (6 atoms): 84 s on 16 vCPUs (Intel Xeon).", "ωB97M-V single point of a molecule in our DFT code, with a search for lower electronic states (6 atoms): 126 s on 16 vCPUs (AMD EPYC).", "r²SCAN+rVV10 single point of the bulk crystal in our DFT code, with a search for lower electronic states (3 atoms): 4 s on 16 vCPUs (AMD EPYC).", "rev-vdW-DF2 single point of the bulk crystal in our DFT code, with a search for lower electronic states (3 atoms): 4 s on 16 vCPUs (AMD EPYC).", "RPBE single point of the bulk crystal in our DFT code, with a search for lower electronic states (3 atoms): 3 s on 16 vCPUs (AMD EPYC).", "HSE06-D3(BJ) single point of the bulk crystal in our DFT code, with a search for lower electronic states (3 atoms): 30 s on 16 vCPUs (AMD EPYC).", "ωB97M-V single point of the bulk crystal in our DFT code, with a search for lower electronic states (3 atoms): 18 s on one H200."]}